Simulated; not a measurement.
{"formula": "TaNb2W3", "space_group": "P4/mmm", "property": "orbital make-up of the electronic states", "method": {"name": "r²SCAN, with Löwdin's projections of the states", "program": "our DFT code", "known_error": "In our tests on 61 crystals, our DFT code and VASP agreed within 0.05 eV on a centre and 1 point on a share nine times in ten, but another choice of orbitals often changes a share by 10 to 60% of itself, and typically moves a centre by 0.1 eV, or by 0.3 for an early metal's d and 0.7 for a metal's p."}, "notes": ["Our DFT code projects the states on free atoms' orbitals, made orthogonal by Löwdin's method, and our own script averages over energy, so counts and shares are approximate.", "A shell's centre is the mean energy of the middle 80% of its filled states, over all its element's atoms, and its marks are the means around their 10% and 90% points. Its count includes its share of the bonds, so a formally empty shell has one too.", "Energies are from the Fermi level, and states are counted down to −17 eV. A shell may have gaps between its marks, so its centre is a mean and needn't be a level. Weight in a distant band can pull a mark far out, and the centre too.", "Densities of states are of both spins, and are converged to about 5%, except beside narrow peaks and in dips. Those at the Fermi level are averaged over about 0.1 eV, so beside a steep edge they take in its tail.", "The rest of the states lies in shells that aren't named, such as most elements' outer s, or in no orbital, as between the atoms. Most metals' empty p shells aren't projected on, so their neighbours' counts and shares take in part of that weight.", "These states are calculated without spin–orbit coupling, which would split Ta 5d and W 5d."], "structure": {"cell": {"a": 3.227, "c": 9.683}, "sites": [["Ta", "1a", 0, 0, 0], ["Nb", "2g", 0, 0, 0.3331], ["W", "1d", 0.5, 0.5, 0.5], ["W", "2h", 0.5, 0.5, 0.1669]], "relaxed_in": "r²SCAN", "starting_structure": "a calculated one from the Alexandria database"}, "values": {"filled_shells": {"Ta 5d": {"electrons_per_atom": 4.0, "centre_eV": -2.14, "lower_mark_eV": -4.3, "upper_mark_eV": -0.5}, "Nb 4d": {"electrons_per_atom": 4.3, "centre_eV": -2.09, "lower_mark_eV": -4.2, "upper_mark_eV": -0.5}, "W 5d": {"electrons_per_atom": 5.0, "centre_eV": -1.98, "lower_mark_eV": -4.0, "upper_mark_eV": -0.5}}, "states_at_the_fermi_level_per_eV_per_atom": 0.66, "mean_states_per_eV_per_atom_in_ranges_from_the_fermi_level": {"−1.5 to 0 eV": 1.28, "−0.3 to 0 eV": 0.94, "0 to 0.3 eV": 0.5, "0 to 1.5 eV": 0.4}, "shares_at_the_fermi_level_percent": {"W 5d": 48, "Nb 4d": 24, "Ta 5d": 12, "the rest": 17}, "states_at_the_fermi_level_per_eV_per_atom_of_its_element": {"Ta 5d": 0.47, "Nb 4d": 0.47, "W 5d": 0.63}}, "ground_state": {"method": "r²SCAN", "program": "our DFT code", "energy_above_hull_meV_per_atom": 23, "magnetic_order": "none"}, "notes_on_the_results": {"notes": ["Within 1.5 eV of the Fermi level the density of states, per eV and atom and averaged over about 0.1 eV, is highest (1.73) at −0.75 eV. It stays above half of that from −2.33 to −0.08 eV, which reaches beyond those 1.5 eV. Within 1.5 eV of the Fermi level it is lowest (0.32) at +1.40 eV."]}, "run_times": {"this_property": ["Our DFT code, r²SCAN single point with density of states (6 atoms, 484 k-points, 2,800-point k-mesh for the density of states): 28 s on 4 vCPUs (AMD EPYC)."]}}